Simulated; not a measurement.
{"formula": "La2Cu4AsP3", "space_group": "P-4m2", "property": "relaxed structure and formation energy", "method": {"name": "r²SCAN", "program": "dft", "known_error": "On compounds other than oxides and halides in our tests, it missed measured formation enthalpies by 0.06 eV per atom and volumes by 1.6% on average. Its competing phases and elements may have used any of our builds. Put on one zero, their energies agreed within 0.13 meV per atom in nine of ten, but about one magnetic run in fifty ended in another state."}, "notes": ["A learned potential took the relaxation's first steps, and DFT finished it. No distortion of lower symmetry was looked for, except any that an order of spins or orbitals brings, so the crystal may be unstable against one.", "The hull is built from a list of measured and predicted phases of these elements, in the same method. Most of those were relaxed by a learned potential and then loosely by DFT, which in a few left the potential's cell as it was.", "In our tests the cohesive energies of 22 transition metals missed by 0.4 eV per atom on average, and a compound carries its elements' errors in proportion.", "The states at the Fermi level are averaged over about 0.1 eV.", "A label such as Cu1 counts that element's sites, in the structure's order.", "Our list of phases has no other structure of this formula, so none was compared."], "structure": {"cell": {"a": 4.276, "c": 9.389}, "sites": [["La", "2g", 0, 0.5, 0.2494], ["Cu", "1a", 0, 0, 0], ["Cu", "1b", 0.5, 0.5, 0], ["Cu", "2g", 0, 0.5, 0.6236], ["As", "1c", 0.5, 0.5, 0.5], ["P", "1d", 0, 0, 0.5], ["P", "2g", 0, 0.5, 0.8698]], "relaxed_in": "r²SCAN", "before_relaxation": {"source": "a calculated one from the Alexandria database", "space_group": "P-4m2", "cell": {"a": 4.279, "c": 9.467}, "sites": [["La", "2g", 0, 0.5, 0.2489], ["Cu", "1a", 0, 0, 0], ["Cu", "1b", 0.5, 0.5, 0], ["Cu", "2g", 0, 0.5, 0.6256], ["As", "1c", 0.5, 0.5, 0.5], ["P", "1d", 0, 0, 0.5], ["P", "2g", 0, 0.5, 0.8696]]}}, "values": {"formation_energy_eV_per_atom": -0.784, "energy_above_hull_meV_per_atom": 47, "cohesive_energy_eV_per_atom": 4.43, "band_gap_eV": 0.0, "states_at_fermi_level_per_eV_per_atom": 0.18, "unenhanced_sommerfeld_coefficient_mJ_per_K2_per_mol_of_atoms": 0.42, "density_g_per_cm3": 6.77, "volume_Å3_per_atom": 17.17, "magnetic_order": "none", "dimensions_of_bonding": 3, "is_polar": false, "nearest_neighbours_Å": {"Cu–P": 2.31, "Cu–As": 2.43, "La–Cu": 3.17}, "neighbours": {"La": "8 Cu (4 at 3.17 and 4 at 3.25 Å), 2 As at 3.18 Å and 6 P (2 at 3.18 and 4 at 3.22 Å) [1 more P at 3.56 Å]", "Cu1 and Cu2": "4 P at 2.46 Å, 4 Cu at 3.02 Å and 4 La at 3.17 Å [CuP₄ tetrahedron, angles 104 to 120°]", "Cu3": "3 P (1 at 2.31 and 2 at 2.43 Å), 2 As at 2.43 Å and 4 La at 3.25 Å [distorted CuP₃As₂ square pyramid]", "As": "4 Cu at 2.43 Å and 4 La at 3.18 Å", "P1": "4 Cu at 2.43 Å and 4 La at 3.18 Å", "P2": "5 Cu (1 at 2.31 and 4 at 2.46 Å) and 4 La at 3.22 Å"}, "lowest_mixture_of_other_formulas": [{"formula": "La5Cu19P12", "space_group": "Cm", "share_of_atoms": 0.6, "formation_energy_eV_per_atom": -0.617, "structure_is_by_analogy": true}, {"formula": "LaCuP2", "space_group": "Pnma", "share_of_atoms": 0.2, "formation_energy_eV_per_atom": -1.028, "structure_is_by_analogy": true}, {"formula": "LaCuAs2", "space_group": "Fmm2", "share_of_atoms": 0.133, "formation_energy_eV_per_atom": -0.994, "structure_is_by_analogy": true}, {"formula": "LaAs", "space_group": "Fm-3m", "share_of_atoms": 0.067, "formation_energy_eV_per_atom": -1.838, "structure_is_from": "the Materials Project"}], "energy_above_that_mixture_meV_per_atom": 47}, "notes_on_the_results": {"notes": ["Through its 2 As and 6 P, La shares faces with 4 La and 5 Cu, edges with 4 La and 4 Cu, and corners with 4 La and 12 Cu. Through their 4 P, Cu1 and Cu2 each share edges with 4 La and 4 Cu, and corners with 8 La and 8 Cu (Cu–P–Cu 120°). Through its 2 As and 3 P, Cu3 shares faces with 5 La, edges with 4 Cu, and corners with 4 La and 8 Cu (Cu–P/As–Cu 120 to 123°).", "The formation energy is relative to double hcp La, fcc Cu, black As (not its usual form) and black P (measured enthalpies usually start from red P or else from white P, which lies higher).", "No lower state came from starting with parallel spins."]}, "run_times": {"relaxation_and_ground_state": ["The learned potential PET-MAD, first guess at the structure, which DFT may not use (10 atoms): 13 s on 4 vCPUs (Intel Xeon).", "r²SCAN single point, 5 runs (10 atoms): from 15 s (192 k-points, light settings) to 28 s (512 k-points) on 4 vCPUs (AMD EPYC), summing to 1.7 min.", "r²SCAN relaxation (10 atoms, 216 k-points, 6 steps): 34 s on 4 vCPUs (AMD EPYC).", "r²SCAN single point with band energies (10 atoms, 294 k-points, bands at 144 k-points): 12 s on 16 vCPUs (AMD EPYC).", "Together these used 13 vCPU-minutes."]}}